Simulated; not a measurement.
{"formula": "Pd2CuZn3", "space_group": "P4/mmm", "property": "relaxed structure and formation energy", "method": {"name": "r²SCAN", "program": "dft", "known_error": "On alloys and other crystals with few anions or none in our tests, it missed measured formation enthalpies by 0.05 eV per atom and volumes by 1.5% on average. Its competing phases and elements may have used any of our builds. Put on one zero, their energies agreed within 0.13 meV per atom in nine of ten, but about one magnetic run in fifty ended in another state."}, "notes": ["A learned potential took the relaxation's first steps, and DFT finished it. No distortion of lower symmetry was looked for, except any that an order of spins or orbitals brings, so the crystal may be unstable against one.", "The hull is built from a list of measured and predicted phases of these elements, in the same method. Most of those were relaxed by a learned potential and then loosely by DFT, which in a few left the potential's cell as it was.", "In our tests the cohesive energies of 22 transition metals missed by 0.4 eV per atom on average, and a compound carries its elements' errors in proportion.", "The states at the Fermi level are averaged over about 0.1 eV.", "A label such as Zn1 counts that element's sites, in the structure's order.", "The formation energy is relative to fcc Pd (ferromagnetic in r²SCAN, unlike the real metal; the moments lower that metal by about 10 meV per Pd atom), fcc Cu and hcp Zn.", "Our list of phases has no other structure of this formula, so none was compared."], "structure": {"cell": {"a": 2.942, "c": 9.321}, "sites": [["Pd", "2g", 0, 0, 0.3285], ["Cu", "1a", 0, 0, 0], ["Zn", "1d", 0.5, 0.5, 0.5], ["Zn", "2h", 0.5, 0.5, 0.1548]], "relaxed_in": "r²SCAN", "before_relaxation": {"source": "a calculated one from the Alexandria database", "space_group": "P4/mmm", "cell": {"a": 2.984, "c": 9.456}, "sites": [["Pd", "2g", 0, 0, 0.3284], ["Cu", "1a", 0, 0, 0], ["Zn", "1d", 0.5, 0.5, 0.5], ["Zn", "2h", 0.5, 0.5, 0.1554]]}}, "values": {"formation_energy_eV_per_atom": -0.419, "energy_above_hull_meV_per_atom": 15, "cohesive_energy_eV_per_atom": 3.17, "band_gap_eV": 0.0, "states_at_fermi_level_per_eV_per_atom": 0.26, "unenhanced_sommerfeld_coefficient_mJ_per_K2_per_mol_of_atoms": 0.62, "density_g_per_cm3": 9.73, "volume_Å3_per_atom": 13.44, "magnetic_order": "none", "dimensions_of_bonding": 3, "is_polar": false, "nearest_neighbours_Å": {"Cu–Zn": 2.53, "Pd–Zn": 2.62}, "neighbours": {"Pd": "8 Zn (4 at 2.62 and 4 at 2.64 Å) and 4 Pd at 2.94 Å", "Cu": "8 Zn at 2.53 Å and 4 Cu at 2.94 Å", "Zn1": "8 Pd at 2.62 Å and 4 Zn at 2.94 Å", "Zn2": "4 Cu at 2.53 Å, 4 Pd at 2.64 Å and 5 Zn (1 at 2.89 and 4 at 2.94 Å)"}, "shortest_distances_of_other_pairs_Å": {"Pd–Cu": 3.06}, "lowest_mixture_of_other_formulas": [{"formula": "PdZn", "space_group": "P4/mmm", "share_of_atoms": 0.667, "formation_energy_eV_per_atom": -0.596, "structure_is_from": "the Materials Project"}, {"formula": "Cu5Zn8", "space_group": "I-43m", "share_of_atoms": 0.228, "formation_energy_eV_per_atom": -0.126, "structure_is_from": "the Materials Project"}, {"formula": "Cu3Zn", "space_group": "Pm-3m", "share_of_atoms": 0.105, "formation_energy_eV_per_atom": -0.076, "structure_is_by_analogy": true}], "energy_above_that_mixture_meV_per_atom": 15}, "notes_on_the_results": {"notes": ["The relaxed crystal is itself among the listed phases, one from Alexandria.", "No lower state came from starting with parallel spins."]}, "run_times": {"relaxation_and_ground_state": ["The learned potential PET-MAD, first guess at the structure, which DFT may not use (6 atoms): 11 s on 4 vCPUs (AMD EPYC).", "r²SCAN single point, 5 runs (6 atoms): from 4 s (392 k-points, light settings) to 14 s (1,152 k-points) on 4 vCPUs (AMD EPYC), summing to 47 s.", "r²SCAN relaxation (6 atoms, 486 k-points, 8 steps): 22 s on 4 vCPUs (AMD EPYC).", "r²SCAN relaxation (6 atoms, 1,152 k-points, 6 steps): 12 s on 16 vCPUs (AMD EPYC).", "r²SCAN single point with band energies (6 atoms, 588 k-points, bands at 247 k-points): 14 s on 4 vCPUs (AMD EPYC).", "Together these used 9.5 vCPU-minutes."]}}